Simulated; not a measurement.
{"material": "amorphous SiO₂/largely crystalline HfO₂ with an oxide layer of 75% Li and 25% Sc", "family": "dipole layers between amorphous silica and largely crystalline hafnia", "design": {"dopant": "Li", "codopant": "Sc", "share": 25}, "added_cations_1e14_per_cm2": {"Li": 5.44, "Sc": 1.81}, "method": "Learned potentials made this structure. NEP89 quenched the two films, and PET-MAD relaxed them, and then, with every mass set to 25 u, melted the middle of the stack at 5000 K, held it at 3200 K for 4.5 ps, cooled it to 1400 K in 9 ps and then to 100 K, and relaxed it. r²SCAN at 500 eV (PAW, Γ point, dipole correction) then relaxed it for up to 12 steps, towards 0.12 eV/Å. Atoms tagged 0 stayed where the potentials put them, and those tagged 2 moved as one body. The undoped stacks' and crystalline oxides' values were calculated beforehand in the DFT code, with the same PAW files. A threshold shift is the vacuum step of a blank, which is the same stack with a layer of HfO₂, less this stack's.", "check_against_measurements": "This method missed its check: for six elements, differences between mean shifts were 0.32 V off, where 0.25 was allowed and predicting no change gives 0.44. That supports a large change's direction, and not its size. The other quantities are unchecked. No measured shift was compared for Li. Measured with Sc alone, in other stacks: −0.05 V for a whole film of its oxide, with fixed charge taken out (Adachi et al., ECS Transactions 11(4), 157, 2007).", "limits": "There is no silicon channel, gate metal or fixed charge, and the layer was put at the interface by hand. The potentials have no explicit long-range electrostatics. PET-MAD's energies favour large dipoles more than r²SCAN's do, so it probably exaggerates differences between layers. The slab's free faces can set its gap. The melt's height is fixed by an assumed volume for each oxide, which the added thickness mostly repeats.", "note": "This is one small glass. Its step scatters from glass to glass by 0.6 to 1.2 V, depending on the layer, so only the mean of many is a prediction. A state's shares are as the DFT code divides it among the atoms, and another division would give other shares.", "zero_of_the_shifts": "The blank only adds HfO₂ to HfO₂, which should shift nothing, yet its vacuum step lies 0.26 ± 0.05 V from that of the stack with no layer, for an unknown cause. So the zero of these shifts is unsure by about that much, and those from the blank were mostly more negative than the measured ones.", "threshold_shift_of_all_cells_V": {"mean": -0.676, "standard_error": 0.066, "cells": 127, "mean_from_the_stack_with_no_layer": -0.414}, "r2SCAN": {"vacuum_step_hafnia_less_silica_eV": -2.035, "slab_gap_eV": 3.312, "highest_filled_state_shares": {"O": 0.94, "Si": 0.04, "Hf": 0.0, "Sc": 0.0, "Li": 0.02}, "lowest_empty_state_shares": {"O": 0.4, "Si": 0.0, "Hf": 0.6, "Sc": 0.0, "Li": 0.0}, "threshold_shift_V": 0.89, "largest_force_left_eV_per_angstrom": 0.093, "dopants": {"Li": {"effective_coordination_number": 3.28, "oxygen_bond_angstrom": 1.999, "share_of_its_oxygens_on_Si": 0.83, "share_of_its_oxygens_on_Hf": 0.28}, "Sc": {"effective_coordination_number": 5.03, "oxygen_bond_angstrom": 2.091, "share_of_its_oxygens_on_Si": 0.4, "share_of_its_oxygens_on_Hf": 0.6}}, "Si_O_Si_bridges": 40, "oxygens_on_one_Si": 16, "O_O_bonds": 0}, "structure_from_the_learned_potentials": {"cell_angstrom": [10.5, 10.5, 28.0], "elements": "O O O O O O O O O Si O O Si Si O Si Si Si O O O O O O O Si O O O O O Si O O O O O O O O O O Si Si Si O Si O O O Si O O O Si Si O O Si Si Si O Si O Si Si O O Si O Si Si O Hf O O Hf Hf Hf O O Hf Hf O O O O Hf O O O O Hf Hf Hf Hf Hf O O O O Hf Hf O O O Hf O Hf O O O Hf Hf O O Hf O O Hf O Hf O O O Hf Hf O O O O O O Hf O O O O O O O O O O Sc Li Li O O Li Sc O O Li Li O Li O", "tags": "01101110110101000101001000100111001000011100110111111101000100000100111121112212122111121122111111222112222212221121222222121221111122122212111111111111111111", "positions_angstrom": [[2.528, 2.356, 7.906], [4.18, 8.923, 9.595], [0.276, 1.094, 12.318], [9.384, 2.866, 5.633], [5.331, 6.274, 16.508], [9.006, 8.735, 17.237], [2.61, 0.33, 11.839], [5.701, 1.542, 8.291], [4.867, 2.113, 10.874], [3.247, 7.574, 9.627], [9.777, 0.232, 5.903], [9.393, 8.12, 10.616], [1.121, 2.605, 8.68], [0.076, 2.512, 13.135], [4.651, 5.591, 5.363], [5.046, 5.304, 8.518], [5.757, 1.38, 6.678], [1.288, 0.758, 11.045], [10.267, 6.33, 7.719], [10.37, 3.736, 12.122], [6.161, 8.542, 8.021], [0.676, 4.146, 8.523], [5.066, 6.67, 14.07], [8.3, 8.687, 6.351], [2.06, 7.514, 8.504], [2.782, 2.344, 6.287], [10.094, 4.818, 15.148], [6.246, 7.569, 5.578], [6.214, 5.723, 7.486], [0.596, 6.207, 11.685], [2.736, 7.485, 11.137], [9.848, 5.204, 11.599], [2.756, 3.814, 5.599], [6.211, 10.37, 6.204], [7.344, 2.136, 10.082], [10.495, 1.789, 7.838], [9.468, 9.701, 8.357], [2.093, 6.323, 6.194], [4.251, 1.66, 6.065], [6.386, 7.544, 10.561], [1.347, 2.127, 10.186], [8.779, 0.125, 10.809], [6.706, 8.83, 6.524], [8.045, 3.649, 6.22], [9.112, 6.097, 15.294], [6.244, 10.184, 10.285], [3.29, 5.213, 6.182], [6.068, 3.94, 12.471], [8.641, 5.832, 12.414], [4.349, 6.377, 9.498], [5.556, 2.437, 12.43], [5.654, 4.073, 9.335], [6.734, 1.226, 12.399], [1.122, 8.522, 12.963], [1.117, 7.121, 7.233], [7.322, 0.739, 10.949], [1.428, 1.684, 5.638], [7.371, 4.934, 5.391], [9.78, 4.975, 8.485], [6.194, 6.85, 15.2], [6.162, 5.963, 5.88], [6.855, 2.518, 6.243], [9.676, 9.382, 6.787], [8.59, 4.231, 7.66], [10.389, 1.69, 6.207], [5.857, 8.704, 9.639], [3.717, 4.89, 7.712], [0.492, 8.458, 6.541], [9.673, 9.518, 9.971], [9.317, 5.153, 10.026], [5.846, 2.506, 9.597], [1.72, 7.156, 12.342], [3.561, 9.13, 22.637], [3.326, 6.157, 15.17], [9.3, 2.339, 14.125], [1.889, 5.661, 16.844], [1.812, 2.729, 22.206], [1.813, 7.978, 22.204], [0.217, 4.51, 17.085], [7.064, 6.689, 22.573], [3.672, 2.041, 17.202], [3.562, 5.314, 21.106], [5.313, 7.977, 22.205], [9.178, 3.134, 17.31], [3.524, 4.238, 15.233], [3.078, 0.164, 15.05], [7.097, 5.584, 18.983], [0.066, 0.064, 21.106], [1.643, 10.169, 17.369], [0.129, 5.321, 18.957], [0.06, 3.879, 22.63], [5.311, 9.444, 20.817], [1.818, 1.323, 18.402], [5.228, 1.401, 18.4], [5.379, 6.634, 18.53], [9.975, 1.608, 15.801], [3.241, 2.339, 15.112], [0.717, 10.051, 10.174], [0.063, 6.69, 22.573], [3.564, 1.439, 22.579], [1.813, 4.193, 20.815], [7.195, 9.525, 17.054], [3.42, 9.585, 16.754], [8.815, 9.448, 20.813], [1.815, 1.467, 20.625], [8.816, 6.719, 20.619], [8.812, 2.727, 22.199], [0.063, 9.131, 22.63], [8.468, 1.718, 18.555], [7.06, 3.878, 22.626], [5.309, 1.465, 20.619], [7.064, 1.438, 22.57], [8.889, 7.154, 18.535], [2.109, 6.805, 18.487], [5.312, 6.716, 20.621], [7.048, 0.228, 18.941], [5.311, 2.728, 22.2], [8.812, 4.196, 20.811], [8.818, 1.468, 20.617], [0.062, 5.313, 21.104], [1.815, 6.715, 20.621], [7.063, 0.062, 21.104], [10.42, 0.906, 18.899], [3.563, 3.88, 22.632], [0.169, 10.381, 15.142], [7.062, 5.313, 21.104], [3.563, 0.062, 21.11], [0.398, 7.793, 18.283], [3.54, 0.312, 19.036], [7.515, 5.901, 14.89], [6.698, 2.74, 18.321], [8.375, 0.752, 16.705], [1.815, 9.442, 20.813], [8.814, 7.98, 22.201], [6.646, 8.362, 15.52], [3.562, 6.688, 22.576], [0.063, 1.438, 22.576], [5.31, 4.194, 20.81], [3.754, 8.011, 18.203], [7.063, 9.129, 22.63], [5.324, 10.421, 16.989], [2.415, 6.275, 13.487], [6.912, 8.042, 18.418], [8.976, 5.917, 16.976], [1.674, 10.302, 13.636], [5.536, 5.934, 12.082], [9.635, 7.788, 12.529], [4.52, 2.092, 13.633], [2.466, 8.039, 15.879], [4.19, 0.166, 10.791], [0.302, 8.668, 16.271], [3.681, 5.513, 19.024], [1.371, 2.348, 14.166], [7.55, 4.592, 13.291], [8.056, 6.884, 10.675], [9.798, 7.482, 14.929], [7.528, 4.314, 17.645], [1.096, 2.58, 16.873]]}, "structure_after_r2SCAN": {"cell_angstrom": [10.5, 10.5, 28.0], "elements": "O O O O O O O O O Si O O Si Si O Si Si Si O O O O O O O Si O O O O O Si O O O O O O O O O O Si Si Si O Si O O O Si O O O Si Si O O Si Si Si O Si O Si Si O O Si O Si Si O Hf O O Hf Hf Hf O O Hf Hf O O O O Hf O O O O Hf Hf Hf Hf Hf O O O O Hf Hf O O O Hf O Hf O O O Hf Hf O O Hf O O Hf O Hf O O O Hf Hf O O O O O O Hf O O O O O O O O O O Sc Li Li O O Li Sc O O Li Li O Li O", "tags": "01101110110101000101001000100111001000011100110111111101000100000100111121112212122111121122111111222112222212221121222222121221111122122212111111111111111111", "positions_angstrom": [[2.528, 2.356, 7.906], [4.212, 8.924, 9.583], [0.346, 1.037, 12.25], [9.384, 2.866, 5.633], [5.398, 6.262, 16.355], [9.114, 8.694, 17.095], [2.679, 0.285, 11.759], [5.701, 1.542, 8.291], [4.913, 2.098, 10.851], [3.266, 7.585, 9.605], [9.777, 0.232, 5.903], [9.458, 8.129, 10.641], [1.121, 2.605, 8.68], [0.117, 2.474, 13.02], [4.651, 5.591, 5.363], [5.046, 5.304, 8.518], [5.757, 1.38, 6.678], [1.357, 0.726, 10.976], [10.267, 6.33, 7.719], [10.386, 3.683, 12.001], [6.161, 8.542, 8.021], [0.676, 4.146, 8.523], [5.158, 6.632, 13.913], [8.3, 8.687, 6.351], [2.06, 7.514, 8.504], [2.782, 2.344, 6.287], [10.192, 4.751, 15.0], [6.246, 7.569, 5.578], [6.214, 5.723, 7.486], [0.683, 6.136, 11.574], [2.775, 7.512, 11.117], [9.896, 5.184, 11.55], [2.756, 3.814, 5.599], [6.211, 10.37, 6.204], [7.383, 2.131, 10.039], [10.495, 1.789, 7.838], [9.468, 9.701, 8.357], [2.093, 6.323, 6.194], [4.251, 1.66, 6.065], [6.417, 7.527, 10.554], [1.388, 2.123, 10.176], [8.837, 0.135, 10.786], [6.706, 8.83, 6.524], [8.045, 3.649, 6.22], [9.198, 6.026, 15.139], [6.295, 10.167, 10.275], [3.29, 5.213, 6.182], [6.125, 3.938, 12.403], [8.746, 5.826, 12.438], [4.362, 6.382, 9.494], [5.615, 2.435, 12.381], [5.667, 4.077, 9.334], [6.799, 1.235, 12.361], [1.141, 8.45, 12.926], [1.117, 7.121, 7.233], [7.375, 0.738, 10.911], [1.428, 1.684, 5.638], [7.371, 4.934, 5.391], [9.78, 4.975, 8.485], [6.284, 6.794, 15.047], [6.162, 5.963, 5.88], [6.855, 2.518, 6.243], [9.676, 9.382, 6.787], [8.59, 4.231, 7.66], [10.389, 1.69, 6.207], [5.885, 8.692, 9.633], [3.717, 4.89, 7.712], [0.492, 8.458, 6.541], [9.717, 9.516, 9.957], [9.289, 5.171, 10.011], [5.878, 2.51, 9.576], [1.758, 7.102, 12.282], [3.671, 9.108, 22.476], [3.435, 6.102, 15.053], [9.33, 2.28, 13.991], [1.995, 5.617, 16.698], [1.922, 2.707, 22.046], [1.923, 7.956, 22.044], [0.334, 4.473, 16.935], [7.174, 6.667, 22.412], [3.771, 1.975, 17.06], [3.671, 5.292, 20.945], [5.422, 7.955, 22.044], [9.306, 3.076, 17.171], [3.624, 4.187, 15.162], [3.149, 0.123, 14.925], [7.208, 5.556, 18.817], [0.176, 0.043, 20.945], [1.751, 10.12, 17.235], [0.239, 5.268, 18.804], [0.17, 3.858, 22.469], [5.421, 9.423, 20.656], [1.925, 1.278, 18.25], [5.345, 1.353, 18.24], [5.484, 6.614, 18.376], [10.068, 1.589, 15.651], [3.27, 2.31, 15.01], [0.772, 10.032, 10.101], [0.173, 6.668, 22.412], [3.674, 1.418, 22.418], [1.923, 4.172, 20.654], [7.304, 9.479, 16.868], [3.528, 9.559, 16.62], [8.924, 9.426, 20.652], [1.924, 1.445, 20.464], [8.926, 6.697, 20.458], [8.922, 2.705, 22.039], [0.173, 9.11, 22.47], [8.58, 1.659, 18.392], [7.169, 3.856, 22.465], [5.419, 1.444, 20.458], [7.173, 1.416, 22.409], [8.981, 7.11, 18.374], [2.226, 6.782, 18.321], [5.422, 6.694, 20.46], [7.156, 0.183, 18.782], [5.42, 2.706, 22.039], [8.922, 4.175, 20.651], [8.928, 1.447, 20.456], [0.172, 5.291, 20.944], [1.925, 6.694, 20.461], [7.172, 0.04, 20.943], [10.532, 0.841, 18.75], [3.672, 3.859, 22.472], [0.27, 10.354, 15.036], [7.171, 5.292, 20.944], [3.672, 0.041, 20.95], [0.499, 7.744, 18.135], [3.657, 0.274, 18.88], [7.585, 5.805, 14.804], [6.813, 2.689, 18.17], [8.487, 0.697, 16.552], [1.925, 9.42, 20.652], [8.924, 7.958, 22.04], [6.774, 8.296, 15.352], [3.672, 6.667, 22.416], [0.173, 1.417, 22.416], [5.42, 4.173, 20.65], [3.875, 7.991, 18.095], [7.173, 9.108, 22.469], [5.439, 10.371, 16.825], [2.465, 6.213, 13.411], [7.006, 8.014, 18.242], [9.101, 5.867, 16.828], [1.743, 10.235, 13.532], [5.637, 5.948, 11.947], [9.685, 7.781, 12.555], [4.576, 2.073, 13.567], [2.589, 7.978, 15.795], [4.279, 0.152, 10.754], [0.396, 8.62, 16.133], [3.782, 5.486, 18.867], [1.4, 2.352, 14.062], [7.625, 4.528, 13.211], [8.11, 6.911, 10.658], [9.869, 7.423, 14.795], [7.634, 4.259, 17.491], [1.227, 2.542, 16.718]]}, "run_times": ["melt and quench of 2 cells with the learned potential PET-MAD, 64 runs (158 atoms): 2,094 to 6,253 s each on 4 vCPUs (AMD EPYC, Intel Xeon).", "r²SCAN relaxation, 127 runs (158 atoms): 86 to 1,004 s each on 16 vCPUs (AMD EPYC, Intel Xeon).", "HSE06 single point, 4 runs (158 atoms): 359 to 595 s each on 16 vCPUs (AMD EPYC, Intel Xeon)."]}